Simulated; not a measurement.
{"formula": "Ag3PS4", "space_group": "Pmn2_1", "property": "point defect", "of": {"defect": "As on S's site", "site": ["S", "4b", 0.2202, 0.6577, 0.5694]}, "method": {"name": "HSE06 supercell at one k-point, with the atoms held where r²SCAN left them after a search in PBEsol, and corrected for its size", "program": "VASP 6.6.1, with our DFT code for the band gap and the permittivities, and pydefect 0.10.1 for the correction", "known_error": "Only two deep acceptors' levels were checked, which were 0.06 and 0.13 eV deeper than measured."}, "notes": ["Each charge's spin was chosen in PBEsol, at a k-point that splits degenerate levels, so a higher one may be the true one. Only the nearest neighbours are listed, so longer bonds may be left out.", "The remaining notes are on the crystal's structure and ground state.", "r²SCAN puts Cu's and Ag's filled d levels too high, so such a compound's gap is typically 0.6 to 1.1 eV too narrow, and can close."], "values": {"host_band_gap_eV": 2.24, "stable_charges": [1, 0, -1], "transition_levels": [{"charges": "+1/0", "above_valence_band_eV": 0.15, "below_conduction_band_eV": 2.09}, {"charges": "0/-1", "above_valence_band_eV": 1.06, "below_conduction_band_eV": 1.18}]}, "structure": {"cell": {"a": 7.64, "b": 6.902, "c": 6.518}, "sites": [["Ag", "2a", 0, 0.1469, 0], ["Ag", "4b", 0.2245, 0.3006, 0.4476], ["P", "2a", 0, 0.806, 0.4711], ["S", "2a", 0, 0.0776, 0.6022], ["S", "2a", 0, 0.8084, 0.157], ["S", "4b", 0.2202, 0.6577, 0.5694]], "relaxed_in": "r²SCAN", "starting_structure": "a measured one from the Crystallography Open Database"}, "ground_state": {"method": "r²SCAN", "program": "our DFT code", "energy_above_hull_meV_per_atom": 0, "magnetic_order": "none"}, "notes_on_the_results": {"notes": ["Charges from +3 to −1 were calculated, in a supercell of 48 atoms whose images lie 9.5 Å apart. There, at one mean-value k-point, away from Γ, VASP relaxed 17 defect structures with PBEsol, and then, with r²SCAN, the best at each charge that the defect held. A relaxation stops, often at its first step in the second functional, once it is predicted to gain under 4 meV more in the first or 8 meV in the second, and that gain is counted. One that runs out of steps may have up to 50 meV left. The size correction (after Kumagai and Oba) uses a static permittivity of 8.8 to 9.7 by axis. Of three sites it is on the one that is lowest at a charge of −1, by 0.05 and 0.10 eV in PBEsol. Its other charges were started only there, and on another site its levels may differ.", "VASP then ran HSE06 on five of the defect's structures and on the perfect cell, with the atoms held. Those are the states that were stable in r²SCAN or might become so, and the hybrid hasn't tested any other charge. The valence-band top is the perfect cell's highest level, moved by r²SCAN's step from its k-point to the true top, and the gap of 2.2 eV is HSE06's by our DFT code.", "As the Fermi level rises through the gap, the defect's charge goes from +1 to 0, then −1. (+1/0) lies 0.15 eV above the valence-band top and 2.09 eV below the conduction-band bottom. (0/−1) lies 1.06 eV above the valence-band top and 1.18 eV below the conduction-band bottom.", "Counting from the valence-band top, the study from r²SCAN's energies, in the same gap, has (+1/0) at 0.32 eV; (0/−1) at 1.12 eV. Not all of that study's levels are settled.", "At a charge of −1, it has 1 P at 2.23 Å and 3 Ag at 2.50 to 2.54 Å, where S had 1 P at 2.07 Å and 3 Ag at 2.52 to 2.59 Å. At a charge of 0, with one unpaired electron and 48% of the atoms' spin on one As, it has 1 P at 2.27 Å and 3 Ag at 2.51 to 2.55 Å, where S had 1 P at 2.07 Å and 3 Ag at 2.52 to 2.59 Å. At a charge of +1, with two unpaired electrons and 39% of the atoms' spin on one As, it has 1 P at 2.31 Å and 3 Ag at 2.58 to 2.62 Å, where S had 1 P at 2.07 Å and 3 Ag at 2.52 to 2.59 Å."]}, "run_times": {"this_property": ["Our DFT code, r²SCAN single point (16 atoms, 36 k-points): 15 s on 4 vCPUs (AMD EPYC).", "Our DFT code, HSE06 single point (16 atoms, 36 k-points): 75 s on 16 vCPUs (AMD EPYC).", "Our DFT code, r²SCAN single point with band energies (16 atoms, 54 k-points, bands at 4 k-points): 18 s on 4 vCPUs (AMD EPYC).", "Our DFT code, r²SCAN DFPT Γ-point phonons, permittivity and Born charges with their ground state (16 atoms, 48 k-points, further k-points of its own for the field's response): 1.9 min on 16 vCPUs (AMD EPYC).", "pydefect, finite-size charge corrections, 27 runs: 2 to 3 s each on 4 vCPUs, summing to 60 s.", "Its runs, timed or not, include those on the perfect crystal, and the semilocal search for the defect's structures."]}}